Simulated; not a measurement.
{"formula": "Mg4TiN4", "space_group": "P-1", "property": "point defect", "of": {"defect": "Cr on Mg's site", "site": ["Mg", "2i", 0.2548, 0.7401, 0.5028]}, "method": {"name": "HSE06 supercell at one k-point, with the atoms held where r²SCAN left them after a search in PBEsol, and corrected for its size", "program": "VASP 6.6.1, with our DFT code for the band gap and the permittivities, and pydefect 0.10.1 for the correction", "known_error": "Twelve levels of V to Ni in five semiconductors, none an oxide or halide, lay 0.2 eV too near the valence band on average and up to 0.75."}, "notes": ["Where Cr has a partly filled d or f shell, its levels are less sure, since its structures and spins come from semilocal functionals, and a hybrid too can misplace such a shell.", "Only the nearest neighbours are listed, so longer bonds may be left out.", "The remaining notes are on the crystal's structure and ground state.", "The gap in r²SCAN is typically 20 to 30% too narrow, by our tests."], "caution": "Some of these results are doubtful; see the notes after them.", "structure": {"cell": {"a": 5.424, "b": 5.443, "c": 8.218, "alpha": 70.68, "beta": 83.59, "gamma": 68.87}, "sites": [["Mg", "2i", 0.2267, 0.3235, 0.2957], ["Mg", "2i", 0.2366, 0.5549, 0.9259], ["Mg", "2i", 0.242, 0.9793, 0.0867], ["Mg", "2i", 0.2548, 0.7401, 0.5028], ["Ti", "2i", 0.2222, 0.1072, 0.7301], ["N", "2i", 0.0063, 0.9148, 0.696], ["N", "2i", 0.01, 0.309, 0.8792], ["N", "2i", 0.3404, 0.3196, 0.5267], ["N", "2i", 0.4929, 0.8088, 0.8915]], "relaxed_in": "r²SCAN", "starting_structure": "a calculated one from the Materials Project"}, "values": {"host_band_gap_eV": 2.78, "stable_charges": [2, 1, 0], "transition_levels": [{"charges": "+2/+1", "above_valence_band_eV": 1.02, "below_conduction_band_eV": 1.76}, {"charges": "+1/0", "above_valence_band_eV": 2.11, "below_conduction_band_eV": 0.67}]}, "ground_state": {"method": "r²SCAN", "program": "our DFT code", "energy_above_hull_meV_per_atom": 34, "magnetic_order": "none"}, "notes_on_the_results": {"notes": ["Charges from +4 to −2 were calculated, in a supercell of 72 atoms whose images lie 10.2 Å apart. There, at one mean-value k-point, away from Γ, VASP relaxed 39 defect structures with PBEsol, and then, with r²SCAN, the best at each charge that the defect held. A relaxation stops, often at its first step in the second functional, once it is predicted to gain under 4 meV more in the first or 8 meV in the second, and that gain is counted. One that runs out of steps may have up to 50 meV left. The size correction (after Kumagai and Oba) uses a static permittivity of 11.7 to 13.0 by axis. Of three sites it is on the one that is lowest at a charge of +4, by 0.38 and 0.89 eV in PBEsol. Its other charges were started only there, and on another site its levels may differ. Of the four sites that Mg has, only three were calculated.", "VASP then ran HSE06 on six of the defect's structures and on the perfect cell, with the atoms held. Those are the states that were stable in r²SCAN or might become so, with any other spin that lay lowest in PBEsol but that neither of the two could hold, and the hybrid hasn't tested any other charge. The valence-band top is the perfect cell's highest level, moved by r²SCAN's step from its k-point to the true top, and the gap of 2.8 eV is HSE06's by our DFT code.", "As the Fermi level rises through the gap, the defect's charge goes from +2 to +1, then 0. (+2/+1) lies 1.02 eV above the valence-band top and 1.76 eV below the conduction-band bottom. (+1/0) lies 2.11 eV above the valence-band top and 0.67 eV below the conduction-band bottom. No negative state was found to be stable in the gap (though the crossing (0/−1) lies only 0.25 eV inside the conduction band).", "Counting from the valence-band top, the study from r²SCAN's energies, in the same gap, has (+3/+2) at 0.21 eV; (+2/+1) at 1.39 eV; (+1/0) at 2.32 eV.", "At a charge of +2, with two unpaired electrons and 89% of the atoms' spin on one Cr, it has 4 N at 1.84 to 2.01 Å, where Mg had 4 N at 2.10 to 2.20 Å. At a charge of +1, with three unpaired electrons and 92% of the atoms' spin on one Cr, it has 4 N at 1.96 to 2.09 Å, where Mg had 4 N at 2.10 to 2.20 Å. At a charge of 0, with four unpaired electrons and 93% of the atoms' spin on one Cr, it has 4 N at 2.03 to 2.25 Å, where Mg had 4 N at 2.10 to 2.20 Å.", "At a charge of +3, HSE06 leaves a force of 0.7 eV/Å, net of any in the perfect cell, on an atom of a localised state that misses being stable by 0.19 eV, so that state might gain up to some tenths of an eV by relaxing.", "HSE06 often makes so wide a gap too narrow, by a few tenths of an eV or, in the widest, by over 2 eV, so levels may lie further from one edge or both than is given, and one just inside the true gap may be missed."]}, "run_times": {"this_property": ["Our DFT code, r²SCAN single point (18 atoms, 60 k-points): 14 s on 4 vCPUs (Intel Xeon 6975P-C).", "Our DFT code, HSE06 single point with band energies (18 atoms, 60 k-points, bands at 1 k-point): 93 s on 16 vCPUs (Intel Xeon).", "Our DFT code, r²SCAN single point with band energies (18 atoms, 120 k-points, bands at 4 k-points): 26 s on 4 vCPUs (Intel Xeon Platinum 8488C).", "Our DFT code, r²SCAN DFPT Γ-point phonons, permittivity and Born charges with their ground state (18 atoms, 75 k-points, further k-points of its own for the field's response): 61 s on 16 vCPUs (AMD EPYC).", "pydefect, finite-size charge corrections, 44 runs: 2 to 4 s each on 4 vCPUs, summing to 1.9 min.", "Its runs, timed or not, include those on the perfect crystal, and the semilocal search for the defect's structures."]}}